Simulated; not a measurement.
{"formula": "Ti2MoGe", "space_group": "P4/mmm", "property": "plasma frequency and Fermi velocity", "method": {"name": "r²SCAN", "program": "The DFT code and BoltzTraP2 26.3.1", "known_error": "In our tests on 28 metals, its plasma frequencies missed the measured ones by 13% in the median and were mostly too high, most of all in the magnets Fe and FeSn, at 1.7 and 2.6 times the measured."}, "notes": ["BoltzTraP2 interpolated the bands from 720 irreducible k-points. The sums over the Fermi surface are at 300 K, without spin–orbit coupling. The plasma frequency is Drude's, unscreened. All electrons are taken to have one mean free path λ, which isn't calculated. Correlations that make electrons heavier are left out."], "structure": {"cell": {"a": 3.293, "c": 5.746}, "sites": [["Ti", "2g", 0, 0, 0.2489], ["Mo", "1c", 0.5, 0.5, 0], ["Ge", "1d", 0.5, 0.5, 0.5]], "relaxed_in": "r²SCAN", "starting_structure": "a calculated one from the Alexandria database"}, "values": {"plasma_frequency_eV": 3.55, "rms_fermi_velocity_1e5_m_per_s": 3.95, "resistivity_times_mean_free_path_1e-16_ohm_m2": 17.0, "lowest_plasma_frequency_eV": 3.39, "highest_plasma_frequency_eV": 3.84, "resistivity_times_mean_free_path_along_best_axis_1e-16_ohm_m2": 15.4, "resistivity_times_mean_free_path_along_worst_axis_1e-16_ohm_m2": 17.8}, "ground_state": {"method": "r²SCAN", "program": "dft", "energy_above_hull_meV_per_atom": 78, "magnetic_order": "none"}, "notes_on_the_results": {"notes": ["The plasma frequency is 3.39 eV in the ab plane and 3.84 along c, with a root mean square of 3.55. On their own k-mesh, these sums have 0.48 states per eV and atom at the Fermi level.", "The resistivity times λ is 17.8 × 10⁻¹⁶ Ω m² in the ab plane and 15.4 along c, with a harmonic mean of 17.0."]}, "run_times": {"this_property": ["r²SCAN single point with band energies, 5 runs (4 atoms, 720 k-points): from 9 s (bands at 126 k-points) to 17 s (bands at 720 k-points) on 4 vCPUs, summing to 62 s.", "BoltzTraP2, band interpolation and Boltzmann transport, 3 runs (4 atoms, 6 bands): from 4 s (126 irreducible k-points) to 9 s (720 irreducible k-points) on 4 vCPUs (AMD EPYC), summing to 17 s.", "Together these used 5.3 vCPU-minutes."]}}